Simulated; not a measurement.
{"formula": "Rb2PbNpS4", "space_group": "P2/m", "property": "Bader charges", "method": {"name": "r²SCAN+rVV10, with Bader's analysis of the density", "program": "our DFT code", "known_error": "In our tests on over 100 crystals, our DFT code's and VASP's mean charges of an element differed by 0.01 e in the median, and by about 0.3 e at most, in perchlorates, where our DFT code's match a calculation with all the electrons."}, "notes": ["Sites are numbered by element in the order of the structure's list, and are given only where an element's atoms differ by 0.05 e or more.", "A Bader charge is not an oxidation state: in a salt it's usually smaller, and in an alloy it also counts how the atoms share the space.", "Our own script averages the atoms' charges, and gives any maximum of the density on a bond between two like atoms of a non-metal or metalloid to those atoms.", "The values leave out spin–orbit coupling.", "The remaining notes are on the crystal's structure and ground state.", "A partly filled 5f shell has several states in r²SCAN, and a calculation can end in one that is up to 0.1 eV per atom above the lowest, with another gap and another ranking of the magnetic orders.", "The ground state's moments on neptunium are the spins alone, without the orbital moments that spin–orbit coupling brings. The real moments on neptunium, and their order, may be quite different, or they may vanish.", "r²SCAN puts the filled 5f levels of neptunium too high and the empty ones too low, so the real gap may be much wider than r²SCAN's.", "r²SCAN+rVV10 can choose the wrong magnetic order, or give one to a crystal that really has none."], "structure": {"cell": {"a": 7.336, "b": 4.165, "c": 7.888, "beta": 107.23}, "sites": [["Rb", "1a", 0, 0, 0], ["Rb", "1e", 0.5, 0.5, 0], ["Pb", "1f", 0, 0.5, 0.5], ["Np", "1g", 0.5, 0, 0.5], ["S", "2m", 0.2625, 0, 0.6989], ["S", "2n", 0.2879, 0.5, 0.3055]], "relaxed_in": "r²SCAN+rVV10", "starting_structure": "a calculated one from the Alexandria database"}, "values": {"mean_charges_e": {"Rb": 0.8, "Pb": 1.05, "Np": 2.04, "S": -1.17}, "charges_of_unlike_sites_e": {"S1": -1.15, "S2": -1.2}, "mean_basin_volumes_Å3": {"Rb": 28.1, "Pb": 25.0, "Np": 19.8, "S": 32.3}}, "ground_state": {"method": "r²SCAN+rVV10", "program": "our DFT code", "energy_above_hull_meV_per_atom": 0, "magnetic_order": "antiferromagnetic"}, "run_times": {"this_property": ["Our DFT code, r²SCAN+rVV10 single point with Bader charges (16 atoms, 84 k-points, spin-polarised): 92 s on 16 vCPUs (Intel Xeon)."]}}